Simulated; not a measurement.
{"formula": "Sr4Mg3Ag", "space_group": "P4/mmm", "property": "orbital make-up of the electronic states", "method": {"name": "r²SCAN, with Löwdin's projections of the states", "program": "our DFT code", "known_error": "In our tests on 61 crystals, our DFT code and VASP agreed within 0.05 eV on a centre and 1 point on a share nine times in ten, but another choice of orbitals often changes a share by 10 to 60% of itself, and typically moves a centre by 0.1 eV, or by 0.3 for an early metal's d and 0.7 for a metal's p."}, "notes": ["Our DFT code projects the states on free atoms' orbitals, made orthogonal by Löwdin's method, and our own script averages over energy, so counts and shares are approximate.", "A shell's centre is the mean energy of the middle 80% of its filled states, over all its element's atoms, and its marks are the means around their 10% and 90% points. Its count includes its share of the bonds, so a formally empty shell has one too.", "Energies are from the Fermi level, and states are counted down to −12 eV. A shell may have gaps between its marks, so its centre is a mean and needn't be a level. Weight in a distant band can pull a mark far out, and the centre too.", "Densities of states are of both spins, and are converged to about 5%, except beside narrow peaks and in dips. Those at the Fermi level are averaged over about 0.1 eV, so beside a steep edge they take in its tail.", "The rest of the states lies in shells that aren't named, such as most elements' outer s, or in no orbital, as between the atoms. Most metals' empty p shells aren't projected on, so their neighbours' counts and shares take in part of that weight.", "The empty d shell of Sr is projected on for the shares, and not for the counts.", "The d shell of Sr is wide enough to take in part of the neighbours' states, so its weight at the Fermi level can be too high."], "structure": {"cell": {"a": 4.068, "c": 16.862}, "sites": [["Sr", "2g", 0, 0, 0.1295], ["Sr", "2g", 0, 0, 0.3889], ["Mg", "1c", 0.5, 0.5, 0], ["Mg", "2h", 0.5, 0.5, 0.2575], ["Ag", "1d", 0.5, 0.5, 0.5]], "relaxed_in": "r²SCAN", "starting_structure": "a calculated one from the Alexandria database"}, "values": {"filled_shells": {"Ag 4d": {"electrons_per_atom": 9.9, "centre_eV": -4.73, "lower_mark_eV": -4.9, "upper_mark_eV": -4.6}}, "states_at_the_fermi_level_per_eV_per_atom": 0.81, "mean_states_per_eV_per_atom_in_ranges_from_the_fermi_level": {"−1.5 to 0 eV": 0.56, "−0.3 to 0 eV": 0.88, "0 to 0.3 eV": 0.8, "0 to 1.5 eV": 0.67}, "shares_at_the_fermi_level_percent": {"Sr 4d": 62, "the rest": 37}, "states_at_the_fermi_level_per_eV_per_atom_of_its_element": {"Sr 4d": 1.01, "Ag 4d": 0.026}}, "ground_state": {"method": "r²SCAN", "program": "our DFT code", "energy_above_hull_meV_per_atom": 56, "magnetic_order": "none"}, "notes_on_the_results": {"notes": ["Within 1.5 eV of the Fermi level the density of states, per eV and atom and averaged over about 0.1 eV, is highest (0.97) at −0.30 eV. Within 1.5 eV of the Fermi level it is lowest (0.28) at the lower end of that range."]}, "run_times": {"this_property": ["Our DFT code, r²SCAN single point with density of states, 2 runs (8 atoms, 243 k-points, 1,024-point k-mesh for the density of states): 13 to 17 s each on 16 vCPUs (AMD EPYC).", "Of these, the runs added for the analysis of the shells (methods run: r²SCAN) used 4.5 vCPU-minutes.", "Of these, the runs added for the analysis of the Fermi level (methods run: r²SCAN) used 3.5 vCPU-minutes.", "A calculation may also rest on runs that weren't added for it."]}}